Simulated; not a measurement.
{"formula": "NaSn2Cl5", "space_group": "Pnnm", "property": "spin–orbit splittings at the band edges", "method": {"name": "r²SCAN with spin–orbit coupling", "program": "dft", "known_error": "In our tests on 11 semiconductors with no atom heavier than tellurium, r²SCAN's split-off energies were typically 5% under the measured ones (in Carrier and Wei, arXiv:cond-mat/0403409), while its gaps are usually too narrow, and its spin splittings have had only one test against measurement (Sakano et al., arXiv:1205.3005)."}, "notes": ["The bands, and so the gap, were made self-consistent with spin–orbit coupling, with no atom moved.", "The crystal has an inversion, which with time reversal keeps every level twofold, so no band's spins are split.", "Coordinates of k are in the reciprocal axes of the conventional cell.", "The remaining notes are on the crystal's structure and ground state.", "The gap of a halide in r²SCAN+rVV10 is typically 25 to 35% too narrow, by our tests."], "caution": "The crystal's structure or ground state is in some doubt; see the notes after the results.", "values": {"r²SCAN_gap_without_the_coupling_eV": 3.27, "r²SCAN_gap_with_the_coupling_eV": 3.22, "valence_top_at": "Γ", "conduction_bottom_at": "near k = (0, 0, 0.08)", "valence_spin_splitting_meV": 0, "valence_spin_splitting_coefficient_α_eV_Å": 0, "conduction_spin_splitting_meV": 0, "conduction_spin_splitting_coefficient_α_eV_Å": 0}, "structure": {"cell": {"a": 8.155, "b": 11.834, "c": 8.649}, "sites": [["Na", "4e", 0, 0, 0.2484], ["Sn", "4g", 0.0387, 0.3262, 0], ["Sn", "4g", 0.4598, 0.8289, 0], ["Cl", "4f", 0, 0.5, 0.2955], ["Cl", "4g", 0.1625, 0.8996, 0], ["Cl", "4g", 0.3099, 0.439, 0], ["Cl", "8h", 0.1726, 0.2067, 0.2187]], "relaxed_in": "r²SCAN+rVV10", "starting_structure": "a calculated one from the Materials Project"}, "ground_state": {"method": "r²SCAN+rVV10", "program": "dft", "energy_above_hull_meV_per_atom": 0, "magnetic_order": "none"}, "notes_on_the_results": {"notes": ["Without the coupling, neither edge is a threefold level that lies clear of the other bands, so no split-off energy is given.", "The remaining notes are on the crystal's structure and ground state.", "Learned potentials relaxed some other structures of this formula and put them higher, and DFT didn't calculate them, so one may still be lower."]}, "run_times": {"this_property": ["r²SCAN single point (32 atoms, 18 k-points): 24 s on 4 vCPUs (AMD EPYC).", "r²SCAN single point (32 atoms, 72 k-points): 18 s on 16 vCPUs (AMD EPYC).", "r²SCAN single point with band energies, 2 runs (32 atoms, 18 k-points): 9 s (bands at 4 k-points) and 25 s (bands at 47 k-points) on 16 vCPUs (AMD EPYC).", "r²SCAN+SOC single point with band energies (32 atoms, 18 k-points, with a search for the band edges over many further k-points): 40 s on 16 vCPUs (AMD EPYC).", "Together these used 26 vCPU-minutes."]}}